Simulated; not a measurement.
{"formula": "ZrCuZn", "space_group": "Immm", "property": "electric field gradients and quadrupole couplings", "method": {"name": "r²SCAN", "program": "dft", "known_error": "In our tests on 74 crystals, 83 quadrupole couplings of various elements lay typically 10% from the measured ones, and within 25% four times in five, though small ones can be far off."}, "notes": ["The gradients are for atoms at rest. Vzz is the tensor's principal value of largest size. A coupling is the size of eQVzz/h, for the isotope's tabulated quadrupole moment Q (Stone, IAEA, INDC(NDS)-0833, 2021)."], "caution": "Some of these results are doubtful; see the notes after them.", "values": {"sites": {"Zr": {"Vzz_1e21_V_per_m2": 4.56, "asymmetry": 0.02, "isotope": "91Zr", "quadrupole_coupling_size_MHz": 19.4, "highest_NQR_line_MHz": 5.83}, "Cu": {"Vzz_1e21_V_per_m2": 4.59, "asymmetry": 0.15, "Vzz_axis": "along b", "isotope": "63Cu", "quadrupole_coupling_size_MHz": 24.4, "highest_NQR_line_MHz": 12.2}, "Zn": {"Vzz_1e21_V_per_m2": 5.91, "asymmetry": 0.15, "isotope": "67Zn", "quadrupole_coupling_size_MHz": 17.4, "highest_NQR_line_MHz": 5.2}}}, "structure": {"cell": {"a": 4.376, "b": 5.686, "c": 7.62}, "sites": [["Zr", "4g", 0, 0.2536, 0], ["Cu", "4i", 0, 0, 0.3336], ["Zn", "4j", 0.5, 0, 0.168]], "relaxed_in": "r²SCAN", "starting_structure": "a calculated one from the Alexandria database"}, "ground_state": {"method": "r²SCAN", "program": "dft", "energy_above_hull_meV_per_atom": 49, "magnetic_order": "none"}, "notes_on_the_results": {"notes": ["By Löwdin's projections, Cu's d orbitals hold 9.70 electrons, and dxy + dx²−y² − (dxz + dyz)/2 − dz² is −0.03, with z along the axis of Vzz. These counts move charge from anions to cations, so they compare only between sites with like neighbours, and to about 0.03 electron. A positive imbalance makes Vzz more positive, but uneven p orbitals, which aren't counted, often outweigh it.", "At Zr and Zn, a coarser mesh of k-points may change the gradient by up to a quarter, or by 0.04 × 10²¹ V/m² where it is small.", "The remaining notes are on the crystal's structure and ground state.", "Another structure of this formula, one from Alexandria in space group P-62m, lies 45 meV per atom below the crystal."]}, "run_times": {"this_property": ["r²SCAN single point with electric field gradients (6 atoms, 4,608 k-points): 21 s on 16 vCPUs (Intel Xeon).", "r²SCAN single point with electric field gradients (6 atoms, 2,025 k-points): 53 s on 4 vCPUs (Intel Xeon).", "r²SCAN single point (6 atoms, 1,152 k-points): 45 s on 4 vCPUs (Intel Xeon).", "Together these used 12 vCPU-minutes."]}}